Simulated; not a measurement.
{"formula": "RbSc(SeO3)2", "space_group": "P6_3mc", "property": "large polarons", "method": {"name": "r²SCAN, by Fröhlich's model and Feynman's solution of it, from the band masses, the Born charges and the vibrations at Γ", "program": "dft", "known_error": "In our tests on six simple semiconductors and halides, the electrons' coupling lay within 20% of the value that follows from measurements in five (listed by Devreese, arXiv:cond-mat/0004497) and was half of it in CuCl (whose measured phonon we took from memory), and holes, edges of d or f bands and compounds of Pb, Bi or Po weren't tested."}, "notes": ["Spin–orbit coupling is left out. Where an edge is made of the levels of Se, other than s levels, it can change that carrier's mass severalfold, and the other values change with the mass.", "Masses are in electron masses, at the polar phonons' energy from each band edge, and α is the Fröhlich coupling. The model leaves out short-range forces, which can trap a carrier whatever its α.", "Here k is in the reciprocal vectors of the cell that is given.", "The remaining notes are on the crystal's structure and ground state.", "The gap in r²SCAN is typically 20 to 30% too narrow, by our tests."], "caution": "Some of these results are doubtful; see the notes after them.", "structure": {"cell": {"a": 5.622, "c": 12.263}, "sites": [["Rb", "2b", "1/3", "2/3", 0], ["Sc", "2b", "1/3", "2/3", 0.3092], ["Se", "2a", 0, 0, 0.3441], ["Se", "2b", "1/3", "2/3", 0.6527], ["O", "6c", 0.1559, 0.8441, 0.4084], ["O", "6c", 0.4904, 0.5096, 0.7119]], "relaxed_in": "r²SCAN", "starting_structure": "a measured one from the Crystallography Open Database"}, "values": {"electron_frohlich_coupling": null, "electron_polaron_binding_meV": null, "electron_polaron_mass_m_e": null, "hole_frohlich_coupling": 7.19, "hole_polaron_binding_meV": null, "hole_polaron_mass_m_e": null, "mean_longitudinal_polar_phonon_meV": 52}, "ground_state": {"method": "r²SCAN", "program": "dft", "energy_above_hull_meV_per_atom": 0, "magnetic_order": "none"}, "notes_on_the_results": {"notes": ["ε∞ is 3.12 and ε₀ is 9.70, and 1/ε∞ − 1/ε₀, as a mean over directions, is 0.214. The longitudinal polar modes that screen most lie between 12 and 105 meV. One mean stands for them only roughly.", "Electrons, at Γ: the conductivity mass is 2.0, and α uses ⟨√m⟩² = 2.5, over 2 bands. Summed over the polar modes, α is 6.05, and with a mean phonon of 49 meV the length √(ħ/2mω) is 5.6 Å. The polaron is bound by 332 meV, and its mass is 57. With the band's anisotropy, the coupling is taken to add to the polaron's mass as α = 7.83 would in a round band. The bands' mixing, which is left out, would make the polaron heavier. By direction and band, the masses run from about 1.3 to 17 or more, so one mass stands for them only roughly. The polaron's binding and mass are unsure, since so strongly coupled a carrier may well trap itself and hop, which a large polaron's model doesn't describe. None of these numbers for the electrons counts as a value, since in r²SCAN another valley at M, or a flat stretch of the band, lies within 0.05 eV of their edge, and the model leaves that out.", "Holes, at a point near k = (0.12, 0, 0): the conductivity mass is 3.4, and α uses ⟨√m⟩² = 3.8. Summed over the polar modes, α is 7.19, and with a mean phonon of 53 meV the length √(ħ/2mω) is 4.4 Å. The polaron is bound by 442 meV, and its mass is 160. With the band's anisotropy, the coupling is taken to add to the polaron's mass as α = 8.54 would in a round band. By direction and band, the masses run from about 1.8 to 7.0 or more, so one mass stands for them only roughly. The polaron's binding and mass count as no value, since so strongly coupled a carrier may well trap itself and hop, which a large polaron's model doesn't describe. At Γ the valence bands are within 0.02 eV of this edge, which a parabola with that conductivity mass wouldn't be, so the holes' values are rough."]}, "run_times": {"this_property": ["r²SCAN DFPT Γ-point phonons, permittivity and Born charges with their ground state (20 atoms, 32 k-points, further k-points of its own for the field's response): 41 s on 16 vCPUs (AMD EPYC).", "r²SCAN single point with band energies, 2 runs (20 atoms, 32 k-points): 13 s (bands at 42 k-points) and 20 s (bands at 91 k-points) on 16 vCPUs (AMD EPYC).", "r²SCAN single point with band energies, 3 runs (20 atoms, 32 k-points, bands at 5 k-points): 12 to 14 s each on 4 vCPUs (AMD EPYC), summing to 39 s.", "Together these used 22 vCPU-minutes."]}}